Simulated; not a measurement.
{"formula": "Ni4Pt5Zn", "space_group": "P4/mmm", "property": "optical response and colour of a metal", "method": {"name": "r²SCAN", "program": "dft", "known_error": "In our tests on 21 metals, its reflectance near 633 nm missed the measured one by 4 percentage points in the median, but by 19 to 28 in copper, TiN and AuAl₂, and in an earlier test by 38 in VN."}, "notes": ["The spectrum is that of independent particles, without local fields or spin–orbit coupling. The free electrons' damping isn't calculated, but taken as 0.1 eV. The transitions between bands are smeared by 0.1 eV, and their lifetimes, which would smooth peaks and dips, are left out.", "A reflectance is a flat surface's at normal incidence, and the colour is that of its mirror reflection in daylight. They and ε are means over polarisations. The film is free-standing and has that mean ε, and the sunlight is AM1.5G. The sphere is far smaller than the wavelength, and a value for a range is a mean over photon energy.", "These are the figures of the magnetic order that is given, and can change much with that order. The plasma energy and colour can be far off if the moments are false.", "The lowest plasmon is taken as the first energy at which ε₁ rises through zero with an ε₂ under 2, or under 5 if that zero is sharp.", "The remaining notes are on the crystal's structure and ground state.", "r²SCAN can give a metal moments that are too large, or that the real one lacks, and can choose the wrong order."], "caution": "The crystal's structure or ground state is in some doubt; see the notes after the results.", "structure": {"cell": {"a": 2.737, "c": 17.804}, "sites": [["Ni", "2g", 0, 0, 0.099], ["Ni", "2g", 0, 0, 0.2971], ["Pt", "1c", 0.5, 0.5, 0], ["Pt", "2h", 0.5, 0.5, 0.1983], ["Pt", "2h", 0.5, 0.5, 0.3962], ["Zn", "1b", 0, 0, 0.5]], "relaxed_in": "r²SCAN", "starting_structure": "a calculated one from the Alexandria database"}, "values": {"unscreened_plasma_energy_of_free_electrons_eV": 6.19, "least_unscreened_plasma_energy_over_polarisations_eV": 5.16, "polarisation_of_plasmon_and_onset": "across c", "lowest_plasmon_eV": null, "interband_onset_eV": null, "reflectance_percent": {"450 nm": 63, "550 nm": 64, "633 nm": 66, "650 nm": 68}, "permittivity_at_633_nm": {"ε1": -11, "ε2": 21}, "interband_ε2": {"0.5 eV": 84, "0.75 eV": 51, "1 eV": 36, "1.25 eV": 29, "1.5 eV": 30, "2 eV": 20, "3 eV": 12, "5 eV": 5.6}, "plasmonic_quality_−ε1/ε2_at_633_nm": 0.53, "colour_CIELAB": {"L*": 84, "a*": 1, "b*": 1, "C*": 2}, "sunlight_absorbed_by_an_opaque_piece_percent": 29, "daylight_through_a_10_nm_film_percent": 20, "width_of_hyperbolic_range_eV": 0.0, "absorption_of_a_small_sphere_in_water_um2_per_um3": {"400 to 700 nm": 14, "700 to 1350 nm": 3.6}, "mean_interband_ε2_from_800_to_2500_nm": 42}, "ground_state": {"method": "r²SCAN", "program": "dft", "energy_above_hull_meV_per_atom": 13, "magnetic_order": "ferromagnetic", "kind_of_order_is_decided_in_this_method": false}, "notes_on_the_results": {"notes": ["The free electrons' plasma energy is 6.19 eV (6.6 across c and 5.2 along c). The plasmon is given for light polarised across c, where the crystal conducts best. That polarisation's ε₁ first rises through zero at 6.07 eV, but with an ε₂ of 5.0 that is too damped to count as a plasmon. With such a loss a zero counts only if its width is under a fifth of its energy, and this one's width is more than that energy. That polarisation has no plasmon up to 24 eV.", "For light polarised across c, the ε₂ of the transitions between bands is already over 1 at 0.3 eV, the lowest energy that is looked at, so no onset is given.", "The absorption of a small sphere of it in water has no strong, clear peak between 0.5 and 5 eV, but rises to 88 μm² per μm³ by 5 eV. The sphere's plasmon needs ε₁ near −3.5 and a small ε₂.", "From 6.18 eV to 8 eV, the highest that is looked at, ε₁ is negative for one polarisation and positive for another, and that is the widest of several such stretches. But to count as hyperbolic it has to be larger in size than ε₂ in both, and no such range is 0.05 eV wide. Within that stretch it comes nearest at 6.84 eV, where ε is −0.49 + 5.1i across c and 0.46 + 4.7i along c.", "The remaining notes are on the crystal's structure and ground state.", "The magnetic order is undecided, since the lowest states are too close to rank with confidence."]}, "run_times": {"this_property": ["r²SCAN single point with independent-particle optics (10 atoms, 676 k-points, 338-point k-mesh for the optics, 182 bands, k·p interpolation between the k-points, spin-polarised): 6.2 min on 4 vCPUs (AMD EPYC)."]}}